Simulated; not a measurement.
{"formula": "Nd3Au3Bi4", "space_group": "I-43d", "property": "electric field gradients and quadrupole couplings", "method": {"name": "r²SCAN+rVV10", "program": "our DFT code", "known_error": "These runs use's own PAW data, which differ from the ground state's."}, "notes": ["Spin–orbit coupling is left out, which can move the gradients at and beside Au and Bi. In our tests it moved some heavy elements' by next to nothing, and Bi's in Bi₂Se₃ by over half.", "Any hyperfine field from the 4f moments of Nd is left out.", "The remaining notes are on the crystal's structure and ground state.", "Nd is calculated as trivalent, with its 4f electrons held in the core, so their moment and levels are left out. Its PAW file is pslibrary's, regenerated with an added f projector that was set by agreement with VASP.", "The ground state leaves out spin–orbit coupling, which may narrow or close its gap.", "Without spin–orbit coupling, the gap in r²SCAN+rVV10 of a compound of Pb, Bi or Po can be far wider than the real one, as it is in PbTe and Bi₂Te₃."], "caution": "The crystal's structure or ground state is in some doubt; see the notes after the results.", "values": {"sites": {"Nd": {"Vzz_1e21_V_per_m2": null}, "Au": {"Vzz_1e21_V_per_m2": -1.1, "asymmetry": 0.0, "isotope": "197Au", "quadrupole_coupling_size_MHz": 14.5, "highest_NQR_line_MHz": 7.26}, "Bi": {"Vzz_1e21_V_per_m2": -45.8, "asymmetry": 0.0, "Vzz_axis": "along ⟨111⟩", "isotope": "209Bi", "quadrupole_coupling_size_MHz": 467, "highest_NQR_line_MHz": 77.8}}}, "structure": {"cell": {"a": 10.212}, "sites": [["Nd", "12a", 0.375, 0, 0.25], ["Au", "12b", 0.875, 0, 0.25], ["Bi", "16c", 0.0887, 0.0887, 0.0887]], "relaxed_in": "r²SCAN+rVV10", "starting_structure": "a calculated one from the Materials Project"}, "ground_state": {"method": "r²SCAN+rVV10", "program": "our DFT code", "energy_above_hull_meV_per_atom": 0, "magnetic_order_without_4f_moments": "none"}, "notes_on_the_results": {"notes": ["The gradients are for atoms at rest. Vzz is the tensor's principal value of largest size. A coupling is the size of eQVzz/h, for the isotope's tabulated quadrupole moment Q (Stone, IAEA, INDC(NDS)-0833, 2021, and for Bi arXiv:2503.19488).", "In 10²¹ V/m², Vzz comes out as +4.7 (asymmetry 0.00) at Nd. That isn't given as a value, since the 4f electrons are frozen as a round shell, which leaves out their own gradient.", "Among the atoms of Bi, Vzz lies along 4 different directions.", "By Löwdin's projections in our DFT code, Bi's p orbital along the axis of Vzz holds 1.35 electrons, and the two across it 1.17 each on average. These counts move charge from anions to cations, so they compare only between sites with like neighbours, and to about 0.03 electron. In our tests an imbalance of under 0.2 electron followed the gradient poorly.", "The gradient at Au is less sure than the known error says. Those of linear gold(I) were 11 to 38% too small, and those of square-planar gold(III) up to 1.9 mm/s off, most of all where the measured one is near zero.", "The remaining notes are on the crystal's structure and ground state.", "A further run in VASP shows that spin–orbit coupling may open, close or invert a gap in the ground state."]}, "run_times": {"this_property": ["Our DFT code, r²SCAN+rVV10 single point with electric field gradients (20 atoms, 5×5×5 k-mesh): 69 s on 4 vCPUs (Intel Xeon).", "Our DFT code, r²SCAN+rVV10 single point (20 atoms, 5×5×5 k-mesh): 88 s on 4 vCPUs (AMD EPYC).", "Together these used 10 vCPU-minutes."]}}